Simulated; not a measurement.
{"formula": "Ba2EuReO6", "space_group": "I4/m", "property": "plasma frequency and Fermi velocity", "method": {"name": "r²SCAN", "program": "The DFT code and BoltzTraP2 26.3.1", "known_error": "In our tests on 28 metals, its plasma frequencies missed the measured ones by 13% in the median and were mostly too high, most of all in the magnets Fe and FeSn, at 1.7 and 2.6 times the measured."}, "notes": ["BoltzTraP2 interpolated the bands from 1801 irreducible k-points. The sums over the Fermi surface are at 300 K, without spin–orbit coupling. The plasma frequency is Drude's, unscreened. All electrons are taken to have one mean free path λ, which isn't calculated. Correlations that make electrons heavier are left out.", "r²SCAN puts europium's filled 4f states too high, so the real crystal may be a semiconductor, with no Fermi surface.", "These are the figures of the magnetic order that is given, and can change much with that order.", "The remaining notes are on the crystal's structure and ground state.", "r²SCAN can make the volume of a compound of divalent Eu 5% too small. It also binds trivalent Eu too weakly, by about 0.6 eV for each Eu atom beyond its usual error, in our test against measurement.", "The magnetic orders were compared without spin–orbit coupling, which is strong on Re, and can change which is lowest.", "r²SCAN can give a metal moments that are too large, or that the real one lacks, and can choose the wrong order."], "caution": "The crystal's structure or ground state is in some doubt; see the notes after the results.", "values": {"plasma_frequency_eV": 1.42, "rms_fermi_velocity_1e5_m_per_s": 1.58, "resistivity_times_mean_free_path_1e-16_ohm_m2": 40.3, "lowest_plasma_frequency_eV": 1.34, "highest_plasma_frequency_eV": 1.57, "resistivity_times_mean_free_path_along_best_axis_1e-16_ohm_m2": 31.5, "resistivity_times_mean_free_path_along_worst_axis_1e-16_ohm_m2": 46.9, "spin_polarisation_of_current_percent": 100}, "structure": {"cell": {"a": 5.99, "c": 8.535}, "sites": [["Ba", "4d", 0, 0.5, 0.25], ["Eu", "2a", 0, 0, 0], ["Re", "2b", 0, 0, 0.5], ["O", "4e", 0, 0, 0.2726], ["O", "8h", 0.2407, 0.3058, 0]], "relaxed_in": "r²SCAN", "starting_structure": "a calculated one from the Open Quantum Materials Database"}, "ground_state": {"method": "r²SCAN", "program": "dft", "energy_above_hull_meV_per_atom": 0, "magnetic_order": "ferromagnetic"}, "notes_on_the_results": {"notes": ["The plasma frequency is 1.34 eV in the ab plane and 1.57 along c, with a root mean square of 1.42.", "The resistivity times λ is 46.9 × 10⁻¹⁶ Ω m² in the ab plane and 31.5 along c, with a harmonic mean of 40.3.", "The mean plasma frequency is 1.42 eV for the majority spin and 0.00 eV for the minority spin, which add in squares. In these sums the two spins have 0.47 and 0.00 states per eV and atom. With one relaxation time, the current's spin polarisation is 100%, in favour of the majority spin.", "The remaining notes are on the crystal's structure and ground state.", "The crystal's relaxation began in space group P-1 with 10 atoms in the primitive cell, and ended within 0.03 Å of the higher symmetry of space group I4/m.", "Its Eu has a moment of about 6 μB, which marks it as trivalent, or nearly so. The real trivalent ion has no moment in its ground state, since its orbital moment, which is left out here, cancels its spin. r²SCAN also puts its one empty majority-spin 4f level at or just above the Fermi level, which closes any real gap or makes it far too narrow.", "r²SCAN puts europium's filled 4f states too high, which often closes a gap, and then makes its magnetic order unreliable. In that functional the crystal's electrons nearly fill whole bands, so the real one may well be a semiconductor."]}, "run_times": {"this_property": ["r²SCAN single point with band energies, 6 runs (10 atoms, 576 k-points, spin-polarised): from 56 s (bands at 320 k-points) to 1.7 min (bands at 260 k-points) on 16 vCPUs (Intel Xeon), summing to 7.8 min.", "BoltzTraP2, band interpolation and Boltzmann transport, 3 runs (10 atoms, 8 bands): from 4 s (260 irreducible k-points) to 13 s (1,801 irreducible k-points) on 4 vCPUs, summing to 22 s.", "Together these used 2.1 vCPU-hours."]}}